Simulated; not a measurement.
{"formula": "Tl3VS4", "space_group": "I-43m", "property": "large polarons", "method": {"name": "r²SCAN+rVV10, by Fröhlich's model and Feynman's solution of it, from the band masses, the Born charges and the vibrations at Γ, with the response to a field in r²SCAN", "program": "dft", "known_error": "In our tests on six simple semiconductors and halides, the electrons' coupling lay within 20% of the value that follows from measurements in five (listed by Devreese, arXiv:cond-mat/0004497) and was half of it in CuCl (whose measured phonon we took from memory), and holes, edges of d or f bands and compounds of Pb, Bi or Po weren't tested."}, "notes": ["Spin–orbit coupling is left out. Where an edge is made of the levels of Tl, other than s levels, it can change that carrier's mass severalfold, and the other values change with the mass.", "Masses are in electron masses, at the polar phonons' energy from each band edge, and α is the Fröhlich coupling. The model leaves out short-range forces, which can trap a carrier whatever its α.", "The remaining notes are on the crystal's structure and ground state.", "The gap in r²SCAN+rVV10 is typically 20 to 30% too narrow, by our tests."], "values": {"electron_frohlich_coupling": 2.78, "electron_polaron_binding_meV": 53, "electron_polaron_mass_m_e": 2.6, "hole_frohlich_coupling": 2.79, "hole_polaron_binding_meV": 54, "hole_polaron_mass_m_e": 2.6, "mean_longitudinal_polar_phonon_meV": 19}, "structure": {"cell": {"a": 7.503}, "sites": [["Tl", "6b", 0, 0.5, 0.5], ["V", "2a", 0, 0, 0], ["S", "8c", 0.1657, 0.1657, 0.1657]], "relaxed_in": "r²SCAN+rVV10", "starting_structure": "a measured one from the Crystallography Open Database"}, "ground_state": {"method": "r²SCAN+rVV10", "program": "dft", "energy_above_hull_meV_per_atom": 0, "magnetic_order": "none"}, "notes_on_the_results": {"notes": ["ε∞ is 7.44 and ε₀ is 19.4, and 1/ε∞ − 1/ε₀, as a mean over directions, is 0.0827. The longitudinal polar modes that screen most lie between 16 and 24 meV.", "Electrons, at N: the conductivity mass is 1.4, and α uses ⟨√m⟩² = 1.5. Summed over the polar modes, α is 2.78, and with a mean phonon of 19 meV the length √(ħ/2mω) is 11.8 Å. The polaron is bound by 53.5 meV, and its mass is 2.6.", "Holes, at N: the conductivity mass is 1.3, and α uses ⟨√m⟩² = 1.5. Summed over the polar modes, α is 2.79, and with a mean phonon of 19 meV the length √(ħ/2mω) is 11.8 Å. The polaron is bound by 53.6 meV, and its mass is 2.6. With the band's anisotropy, the coupling is taken to add to the polaron's mass as α = 3.24 would in a round band. By direction and band, the masses run from about 0.73 to 4.4 or more, so one mass stands for them only roughly."]}, "run_times": {"this_property": ["r²SCAN+rVV10 finite-difference Γ-point phonons with their ground state (8 atoms, 5×5×5 k-mesh): 21 s on 16 vCPUs (AMD EPYC).", "r²SCAN DFPT permittivity and Born charges with their ground state (8 atoms, 5×5×5 k-mesh, further k-points of its own for the field's response): 11 s on 4 vCPUs (AMD EPYC).", "r²SCAN+rVV10 single point with band energies (8 atoms, 4×4×4 k-mesh, bands at 49 k-points): 13 s on 4 vCPUs (AMD EPYC).", "Together these used 7.2 vCPU-minutes."]}}